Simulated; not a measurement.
{"formula": "PtCrO4", "space_group": "I4_1md", "property": "magnetic moments under pressure", "method": {"name": "r²SCAN, from cells of slightly less and more volume with the shape and atoms relaxed, at 0 K", "program": "dft", "known_error": "In our tests of r²SCAN on three strongly magnetic metals, the net moment's fall with pressure was within 12% of the measured one in two of them, but three times too small in YFe₂, and in 29 crystals whose d ln m/d ln V was 1 or more, another meta-GGA found no magnetic order in half, and typically differed by a factor of two in the rest."}, "notes": ["The values leave out spin–orbit coupling.", "The remaining notes are on the crystal's structure and ground state.", "Without a U, r²SCAN can turn an insulating oxide or halide with moments into a metal.", "r²SCAN can give a metal moments that are too large, or that the real one lacks, and can choose the wrong order."], "structure": {"cell": {"a": 6.335, "c": 6.086}, "sites": [["Pt", "4a", 0, 0, 0], ["Cr", "4a", 0, 0, 0.4927], ["O", "8b", 0, 0.3031, 0.5043], ["O", "8b", 0, 0.3096, 0.99]], "relaxed_in": "r²SCAN", "starting_structure": "a calculated one, made by putting other elements into a structure from the Materials Project or the Crystallography Open Database and relaxing it with the learned potential PET-OMat"}, "values": {"log_moment_slope_with_log_volume": 1.03, "hydrostatic_bulk_modulus_GPa": 252}, "ground_state": {"method": "r²SCAN", "program": "dft", "energy_above_hull_meV_per_atom": 0, "magnetic_order": "ferromagnetic"}, "notes_on_the_results": {"notes": ["With 2% less and more volume (steps of 0.02 in ln V), and the shape and atoms relaxed, in the same magnetic order, the pressure changes by +5.30 and −4.80 GPa, which is a bulk modulus of 252 GPa. Each 1% of volume changes a by 0.39% and c by 0.21%.", "The integral of the spin density's size, which is 0.47 μB per atom, changes by −2.02% when squeezed and by +2.11% when stretched, so d ln m/d ln V is 1.03. The net moment doesn't change."]}, "run_times": {"this_property": ["r²SCAN relaxation in a fixed cell, 5 runs (12 atoms, 9×9×9 k-mesh, spin-polarised): from 20 s (2 steps) to 30 s (4 steps) on 16 vCPUs (AMD EPYC), summing to 2.1 min."]}}